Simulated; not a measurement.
{"formula": "HgC4N2H4Br2", "space_group": "C2/m", "property": "band gap", "method": {"name": "HSE06, without phonons or spin–orbit coupling, but for the values that name the coupling", "program": "dft", "known_error": "In our tests on 150 semiconductors to which it gave 1 to 4 eV, HSE06 missed the measured gap by 0.3 eV on average, and was up to about 1 eV too narrow in ionic ones."}, "notes": ["The change that spin–orbit coupling makes to the gap is from HSE06 made self-consistent with it.", "Coordinates of k are in the reciprocal axes of the conventional cell."], "caution": "The crystal's structure or ground state is in some doubt; see the notes after the results.", "values": {"band_gap_eV": 3.07, "gap_type": "indirect", "valence_top_at": "Γ", "conduction_bottom_at": "zone-boundary point k = (1, 0, −0.5)", "least_direct_gap_eV": 3.43, "least_direct_gap_at": "zone-boundary point k = (1, 0, −0.5)", "band_gap_with_spin_orbit_eV": 3.02, "least_direct_gap_with_spin_orbit_eV": 3.38}, "structure": {"cell": {"a": 12.265, "b": 7.67, "c": 3.905, "beta": 94.79}, "sites": [["Hg", "2a", 0, 0, 0], ["C", "8j", 0.0881, 0.4094, 0.9233], ["N", "4g", 0, 0.3207, 0], ["H", "8j", 0.159, 0.3357, 0.859], ["Br", "4i", 0.1637, 0, 0.5308]], "relaxed_in": "r²SCAN+rVV10", "starting_structure": "a measured one from the Crystallography Open Database"}, "ground_state": {"method": "r²SCAN+rVV10", "program": "dft", "energy_above_hull_meV_per_atom": 249, "band_gap_eV": 2.19, "band_gap_with_spin_orbit_eV": 2.14, "magnetic_order": "none"}, "notes_on_the_results": {"notes": ["The remaining notes are on the crystal's structure and ground state.", "Learned potentials relaxed some other structures of this formula and put them higher, and DFT didn't calculate them, so one may still be lower."]}, "run_times": {"this_property": ["HSE06 single point with band energies, 2 runs (13 atoms): 9 s (36 k-points, bands at 1 k-point) and 15 s (54 k-points, bands at 7 k-points) on 16 vCPUs (AMD EPYC).", "HSE06+SOC single point with band energies (13 atoms, 36 k-points, bands at 1 k-point): 74 s on 16 vCPUs (AMD EPYC).", "Together these used 26 vCPU-minutes."]}}